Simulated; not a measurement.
{"formula": "CaIn4", "space_group": "C2/m", "property": "optical response and colour of a metal", "method": {"name": "r²SCAN", "program": "dft", "known_error": "In our tests on 21 metals, its reflectance near 633 nm missed the measured one by 4 percentage points in the median, but by 19 to 28 in copper, TiN and AuAl₂, and in an earlier test by 38 in VN."}, "notes": ["The spectrum is that of independent particles, without local fields or spin–orbit coupling. The free electrons' damping isn't calculated, but taken as 0.1 eV. The transitions between bands are smeared by 0.1 eV, and their lifetimes, which would smooth peaks and dips, are left out.", "A reflectance is a flat surface's at normal incidence, and the colour is that of its mirror reflection in daylight. They and ε are means over polarisations. The film is free-standing and has that mean ε, and the sunlight is AM1.5G. The sphere is far smaller than the wavelength, and a value for a range is a mean over photon energy.", "The lowest plasmon is taken as the first energy at which ε₁ rises through zero with an ε₂ under 2, or under 5 if that zero is sharp. The strongest peak of energy loss can lie far higher. Over 8 eV ε₁ often grazes zero, so the plasmon can be many eV wide, and another zero could have counted. Its energy hasn't been tested against measurement."], "caution": "The crystal's structure or ground state is in some doubt; see the notes after the results.", "values": {"unscreened_plasma_energy_of_free_electrons_eV": 3.48, "least_unscreened_plasma_energy_over_polarisations_eV": 2.88, "polarisation_of_plasmon_and_onset": "in the direction in which the crystal conducts best", "lowest_plasmon_eV": 11.32, "interband_onset_eV": null, "reflectance_percent": {"450 nm": 70, "550 nm": 68, "633 nm": 67, "650 nm": 67}, "permittivity_at_633_nm": {"ε1": -7.8, "ε2": 37}, "interband_ε2": {"0.5 eV": 47, "0.75 eV": 41, "1 eV": 42, "1.25 eV": 44, "1.5 eV": 38, "2 eV": 35, "3 eV": 14, "5 eV": 3.6}, "plasmonic_quality_−ε1/ε2_at_633_nm": 0.21, "colour_CIELAB": {"L*": 86, "a*": 0, "b*": -2, "C*": 2}, "sunlight_absorbed_by_an_opaque_piece_percent": 34, "daylight_through_a_10_nm_film_percent": 13, "width_of_hyperbolic_range_eV": 0.0, "absorption_of_a_small_sphere_in_water_um2_per_um3": {"400 to 700 nm": 9.5, "700 to 1350 nm": 3.3}, "mean_interband_ε2_from_800_to_2500_nm": 42}, "structure": {"cell": {"a": 12.829, "b": 4.753, "c": 9.672, "beta": 110.8}, "sites": [["Ca", "4i", 0.1331, 0, 0.1921], ["In", "4i", 0.1835, 0, 0.8603], ["In", "4i", 0.1886, 0, 0.5571], ["In", "4i", 0.4285, 0, 0.0877], ["In", "4i", 0.4401, 0, 0.5972]], "relaxed_in": "r²SCAN", "starting_structure": "a calculated one, made by putting other elements into a structure from the Materials Project or the Crystallography Open Database and relaxing it with the learned potential PET-OMat"}, "ground_state": {"method": "r²SCAN", "program": "dft", "energy_above_hull_meV_per_atom": 15, "magnetic_order": "none"}, "notes_on_the_results": {"notes": ["The free electrons' plasma energy is 3.48 eV (3.9 along b, 3.6 nearly perpendicular to the ab plane and 2.9 at 10° from a). The plasmon is given for light polarised in the direction in which the crystal conducts best. That polarisation's ε₁ first rises through zero at 0.87 eV, but with an ε₂ of 33 that is too damped to count as a plasmon. The lowest zero that is sharp, or has little loss, is the plasmon at 11.32 eV.", "For light polarised in the direction in which the crystal conducts best, the ε₂ of the transitions between bands is already over 1 at 0.3 eV, the lowest energy that is looked at, so no onset is given. A clear window, in which it stays under 1 just above the plasmon, is looked for only where the plasmon lies under 5 eV.", "At 633 nm, depending on the polarisation, the reflectance runs from 63 to 70%, a contrast of 7 points.", "The absorption of a small sphere of it in water has no strong, clear peak between 0.5 and 5 eV, but rises to 121 μm² per μm³ by 5 eV. The sphere's plasmon needs ε₁ near −3.5 and a small ε₂.", "From 1.25 eV to 1.87 eV, ε₁ is negative for one polarisation and positive for another, and that is the widest of several such stretches. But to count as hyperbolic it has to be larger in size than ε₂ in both, and no such range is 0.05 eV wide. Within that stretch it comes nearest at 1.70 eV, where ε is −9.2 + 46i at 40° from a and 9.4 + 45i at 19° from c.", "The remaining notes are on the crystal's structure and ground state.", "Learned potentials relaxed some other structures of this formula and put them higher, and DFT didn't calculate them, so one may still be lower."]}, "run_times": {"this_property": ["r²SCAN single point with independent-particle optics (10 atoms, 240 k-points, 149 bands, k·p interpolation between the k-points): 64 s on 16 vCPUs (AMD EPYC)."]}}